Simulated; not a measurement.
{"formula": "Ti8GeSi7", "space_group": "P-1", "property": "surface energy and work function", "of": {"face": "(0 0 1)", "termination": "Ti4GeSi3, with Ti4Si4 at 1.82 Å beneath it as cut"}, "method": {"name": "r²SCAN on a slab", "program": "dft", "known_error": "In our r²SCAN tests, work functions were 0.2 eV too low on average and up to 0.7 (37 faces of 16 crystals), and five elements' mean surface energies within 21% of measurement; compounds' are untested."}, "notes": ["The surface stress is rough: in our test on one face of a metal, it went from 0.8 to 1.9 N/m with the mesh and the thickness.", "The cut breaks 18.4 Ti–Si (2.57 to 2.59 Å), 18.4 Ti–Ti (3.19 to 3.31 Å), 6.1 Ti–Ge (2.60 Å), 3.1 Ge–Si (2.46 Å) and 3.1 Si–Si (2.39 Å) bonds per nm², for the two new faces together.", "The slab is bare and stoichiometric. A learned potential (PET-OMat) chose its cut and starting positions, from which r²SCAN relaxed it. A reconstruction may have been missed, and no other thickness was tried."], "values": {"surface_energy_J_per_m2": 1.87, "work_function_eV": 3.96, "tensile_surface_stress_averaged_over_directions_N_per_m": 1.4, "outer_atoms_move_out_from_slab_middle_A": {"Ti": -0.18, "Si": 0.09, "Ge": 0.17}}, "structure": {"cell": {"a": 8.227, "b": 8.233, "c": 8.837, "alpha": 110.16, "beta": 110.12, "gamma": 105.11}, "sites": [["Ti", "2i", 0.0361, 0.2114, 0.3754], ["Ti", "2i", 0.0871, 0.405, 0.1279], ["Ti", "2i", 0.1625, 0.8411, 0.3771], ["Ti", "2i", 0.2143, 0.0393, 0.1246], ["Ti", "2i", 0.2862, 0.4585, 0.872], ["Ti", "2i", 0.3359, 0.6592, 0.6243], ["Ti", "2i", 0.4129, 0.0894, 0.8751], ["Ti", "2i", 0.4608, 0.2888, 0.6227], ["Ge", "2i", 0.2594, 0.7118, 0.1248], ["Si", "2i", 0.0121, 0.4679, 0.625], ["Si", "2i", 0.0934, 0.1368, 0.8748], ["Si", "2i", 0.1565, 0.112, 0.625], ["Si", "2i", 0.2382, 0.7831, 0.8725], ["Si", "2i", 0.344, 0.3869, 0.3751], ["Si", "2i", 0.4068, 0.3622, 0.1249], ["Si", "2i", 0.49, 0.0353, 0.3773]], "relaxed_in": "r²SCAN", "starting_structure": "an ordered model of a disordered alloy, made by putting other elements into a structure from the Materials Project or the Crystallography Open Database and relaxing it with the learned potential PET-OMat", "slab": {"atoms": 64, "thickness_A": 14.6, "surface_cell": {"a": 8.23, "b": 8.23, "gamma": 105.1}}}, "ground_state": {"method": "r²SCAN", "program": "dft", "energy_above_hull_meV_per_atom": 8, "magnetic_order": "none"}, "run_times": {"this_property": ["The learned potential PET-OMat, first guess at the structure, which DFT may not use (32 atoms): 14 s on 4 vCPUs (AMD EPYC).", "The learned potential PET-OMat, screening and relaxations of candidate slabs, 4 runs: from 36 s (at most 112 atoms, 1 face) to 3.9 min (at most 112 atoms, 12 faces) on 16 vCPUs (AMD EPYC), summing to 8.8 min.", "r²SCAN relaxation in a fixed cell, 5 runs (cell with vacuum): from 68 s (64 atoms, 25 k-points, 5 steps) to 2.9 min (64 atoms, 25 k-points, 6 steps) on 16 vCPUs, summing to 9.8 min.", "r²SCAN single point, 8 runs: from 80 s (64 atoms, 49 k-points, cell with vacuum) to 2.8 min (96 atoms, 36 k-points, cell with vacuum) on 16 vCPUs (AMD EPYC), summing to 16 min.", "Together these used 9.3 vCPU-hours.", "These runs were for 5 cuts of its faces together."]}}